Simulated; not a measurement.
{"formula": "Ge2S3", "space_group": "Pnma", "property": "lattice thermal conductivity", "of": {"temperature_K": 300}, "method": {"name": "the phonons' Boltzmann equation with three-phonon, four-phonon and isotope scattering, and wave-like tunnelling between branches, on forces from r²SCAN+rVV10", "program": "The DFT code, phono3py 4.13 and FourPhonon 1.3, with our own scripts for the force constants", "known_error": "In our test of r²SCAN+rVV10 near 300 K on 14 crystals of layers or chains, and none of molecules, it was typically a factor of 1.4 from the measured value, and mostly too high."}, "notes": ["The conductivity is a mean over directions, for the perfect lattice as it is at 0 K, whether or not that survives to this temperature.", "The force constants were fitted to the forces in 70 randomly displaced supercells, with Born charges found by perturbation theory with r²SCAN.", "Across weak bonds the value is the least sure: in three layered crystals, other random supercells moved it by 11 to 24%, and the ratio of the best direction to the worst by up to 37%.", "The strongest bonds set the cubic forces' share, which says little of a loosely held atom.", "The carriers' medians are weighted by the heat that each mode carries, and that of the free path needn't be the product of the other two. These medians follow whichever modes still carry the heat, so more scattering can raise them.", "The carriers' speed along a direction is only its part that way, and the figures that name no direction are of the mean.", "Branches are counted from the lowest at each wavevector.", "The phonons' mesh has 315 wavevectors, and a listed mode's share of the heat is that of all its equivalent wavevectors together. The modes nearest Γ also stand for the longer waves that the mesh misses, so their shares, and those of the lowest frequencies, depend on the mesh.", "Tunnelling between branches is in the conductivity, and is left out of the shares of the heat and of the medians.", "An element's sites are numbered in the order in which the structure lists them.", "Wavevectors q are in the reciprocal axes of the conventional cell."], "caution": "The crystal's structure or ground state is in some doubt; see the notes after the results.", "structure": {"cell": {"a": 8.741, "b": 3.472, "c": 13.639}, "sites": [["Ge", "4c", 0.0546, 0.25, 0.1631], ["Ge", "4c", 0.1523, 0.25, 0.5518], ["S", "4c", 0.025, 0.25, 0.3962], ["S", "4c", 0.1759, 0.25, -0.0011], ["S", "4c", 0.2664, 0.25, 0.709]], "relaxed_in": "r²SCAN+rVV10", "starting_structure": "a guess, made by putting other elements into another crystal's structure, and relaxing or resizing it with learned potentials"}, "values": {"conductivity_W_per_m_K": 3.3, "conductivity_by_axis_W_per_m_K": {"a": 1.1, "b": 7.8, "c": 0.86}, "isotopically_pure_conductivity_W_per_m_K": 3.4, "conductivity_in_100_nm_grains_W_per_m_K": 2.6, "conductivity_by_axis_within_one_100_nm_grain_W_per_m_K": {"a": 0.77, "b": 6.4, "c": 0.6}, "frequency_below_which_heat_is_carried_in_100_nm_grains_cm-1": {"50%": 73, "90%": 151}, "percent_of_heat_by_the_lowest_three_branches_in_100_nm_grains": 30, "lattice_thermal_diffusivity_mm2_per_s": 1.8, "isochoric_heat_capacity_MJ_per_m3_K": 1.82, "heat_carriers": {"median_free_path_nm": 16, "median_speed_km_per_s": 2.2, "median_lifetime_ps": 6.6, "percent_of_heat_capacity_that_carries_half_the_heat": 2.8}, "heat_carriers_along_the_best_direction": {"median_speed_km_per_s": 2.2, "median_lifetime_ps": 5.3, "percent_of_heat_capacity_that_carries_half_the_heat": 3.0}, "heat_carriers_along_the_worst_direction": {"median_speed_km_per_s": 1.3, "median_lifetime_ps": 21, "percent_of_heat_capacity_that_carries_half_the_heat": 0.12}, "frequency_below_which_heat_is_carried_cm-1": {"50%": 59, "90%": 145}, "percent_of_heat_by_frequency_cm-1": {"0 to 20": 12, "20 to 40": 24, "40 to 60": 16, "60 to 80": 17, "80 to 100": 5, "100 to 120": 10, "120 to 140": 5, "140 to 160": 3, "160 to 180": 2, "180 to 200": 1, "over 200": 4}, "percent_of_heat_by_branch": {"1": 16, "2": 13, "3": 9, "4": 5, "5": 7, "6": 4, "7 to 60": 45}, "modes_that_carry_the_most_heat": [{"branch": 3, "at": "q = (0, 1/15, 0)", "equivalent_wavevectors": 2, "frequency_cm-1": 34, "speed_km_per_s": 4.8, "lifetime_ps": 23, "percent_of_heat": 2.1}, {"branch": 1, "at": "q = (0, 1/15, 0)", "equivalent_wavevectors": 2, "frequency_cm-1": 14, "speed_km_per_s": 2.3, "lifetime_ps": 93, "percent_of_heat": 1.9}, {"branch": 2, "at": "q = (1/7, 1/15, 0)", "equivalent_wavevectors": 4, "frequency_cm-1": 18, "speed_km_per_s": 2.1, "lifetime_ps": 54, "percent_of_heat": 1.6}, {"branch": 5, "at": "q = (0, 1/15, 1/3)", "equivalent_wavevectors": 4, "frequency_cm-1": 39, "speed_km_per_s": 3.6, "lifetime_ps": 15, "percent_of_heat": 1.5}, {"branch": 3, "at": "q = (1/7, 0, 0)", "equivalent_wavevectors": 2, "frequency_cm-1": 16, "speed_km_per_s": 2.8, "lifetime_ps": 63, "percent_of_heat": 1.5}, {"branch": 1, "at": "q = (1/7, 1/15, 0)", "equivalent_wavevectors": 4, "frequency_cm-1": 16, "speed_km_per_s": 2.2, "lifetime_ps": 43, "percent_of_heat": 1.3}, {"branch": 2, "at": "q = (1/7, 0, 1/3)", "equivalent_wavevectors": 4, "frequency_cm-1": 21, "speed_km_per_s": 2.1, "lifetime_ps": 36, "percent_of_heat": 1.3}, {"branch": 4, "at": "q = (1/7, 1/15, 0)", "equivalent_wavevectors": 4, "frequency_cm-1": 40, "speed_km_per_s": 3.8, "lifetime_ps": 14, "percent_of_heat": 1.3}], "heat_capacity_weighted_anharmonic_linewidth_percent_of_frequency": 2.6, "cubic_forces_at_classical_thermal_displacements_percent_of_harmonic": 15, "four_phonon_percent_of_heat_carrying_phonons_scattering": 6, "tunnelling_percent_of_conductivity": 5}, "ground_state": {"method": "r²SCAN+rVV10", "program": "dft", "energy_above_hull_meV_per_atom": 83, "magnetic_order": "none"}, "notes_on_the_results": {"notes": ["The conductivity would be 8% higher without four-phonon scattering, and 8% lower in the relaxation-time approximation.", "Our own correction for the longest sound waves, which phono3py's mesh samples poorly, gives 9% of the conductivity.", "The grains' walls are taken to scatter every phonon. The conductivity in grains includes 0.18 W/(m K) of tunnelling, which was calculated again with the walls' scattering added to the modes' widths. The values by axis within one grain include tunnelling.", "Tunnelling isn't calculated again for the mean values without four-phonon scattering and with one isotope of each element, but is held at 0.18 W/(m K).", "By the fitted force constants, the lowest optical mode at Γ is 33 cm⁻¹, moving the atoms mostly along b, with 62% of its kinetic energy on Ge (34% on Ge2 and 28% on Ge1) and 38% on S (14% on S2 and 12% on S1); and the lowest mode of the waves that double the cell, at q = (0, 0, 1/2), is 22 cm⁻¹, moving the atoms mostly along b, with 61% of its kinetic energy on Ge (31% on Ge2 and 30% on Ge1) and 39% on S (14% on S2 and 13% on S3). Under 40 cm⁻¹ the fit can be off by tens of cm⁻¹, and can hide a weak instability. A mode can be low because its atoms are heavy, so these shares needn't show which atom is held most loosely.", "A separate calculation of its harmonic spectrum, by frozen waves, found no imaginary mode at its own wavevectors.", "The remaining notes are on the crystal's structure and ground state.", "At its size, the gap in r²SCAN+rVV10 is typically 20 to 40% too narrow, by our tests, and can be under half the real one."]}, "run_times": {"this_property": ["Drawing of randomly displaced supercells: 2 s on 4 vCPUs (Intel Xeon).", "r²SCAN+rVV10 single point, 74 runs: from 14 s (60 atoms, 2×2×2 k-mesh) to 79 s (100 atoms, 12 k-points) on 16 vCPUs (AMD EPYC), summing to 38 min.", "r²SCAN DFPT permittivity and Born charges with their ground state (20 atoms, 96 k-points, further k-points of its own for the field's response): 2.4 min on 16 vCPUs (AMD EPYC).", "phono3py and FourPhonon, phonon Boltzmann transport with three-phonon scattering and randomly sampled four-phonon processes, after a fit of force constants to given forces (20 atoms, 315 three-phonon q-points): 3.6 min on 16 vCPUs (Intel Xeon).", "Together these used 12 vCPU-hours."]}}